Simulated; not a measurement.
{"formula": "CoCrO4", "space_group": "Cmcm", "property": "Raman spectrum", "method": {"name": "harmonic modes at Γ, from force constants by displacements in r²SCAN+U", "program": "The DFT code, with our own scripts for the modes and their symmetries", "known_error": "In our tests on 11 magnets with a gap, ten of them with a U, half of 62 measured Raman lines were met within 1.2%, and nine in ten within 3.8%."}, "notes": ["Only a few kinds of bond are examined in naming a mode's motion, so it may also stretch others.", "The magnetic order has less symmetry than the atoms, and the modes are averaged over its domains, so any splitting that it causes is left out.", "Scattering by magnons is left out.", "The remaining notes are on the crystal's structure and ground state.", "In our tests on oxides, the gap in r²SCAN with a U missed measured ones by 0.5 eV on average, and was about as often too wide as too narrow.", "r²SCAN+U can choose the wrong magnetic order, or give one to a crystal that really has none."], "structure": {"cell": {"a": 5.504, "b": 8.242, "c": 6.291}, "sites": [["Co", "4a", 0, 0, 0], ["Cr", "4c", 0, 0.359, 0.25], ["O", "8f", 0, 0.2455, 0.0418], ["O", "8g", 0.2527, 0.4753, 0.25]], "relaxed_in": "r²SCAN+U (U = 2.3 eV on Co and 1 eV on Cr)", "starting_structure": "a measured one from the Crystallography Open Database"}, "values": {"lines_allowed_by_symmetry": 15, "strongest_line_cm-1": null, "strongest_line_percent_of_area": null, "strongest_line_efficiency_1e-9_per_cm_per_sr": null, "total_efficiency_1e-9_per_cm_per_sr": null, "lines": [{"frequency_cm-1": 139, "symmetry": "B3g", "kinetic_energy_and_motion": "O 60%, Cr 40%; shifts CrO₄ groups"}, {"frequency_cm-1": 167, "symmetry": "B1g", "kinetic_energy_and_motion": "O 66%, Cr 34%; shifts CrO₄ groups"}, {"frequency_cm-1": 175, "symmetry": "B1g", "kinetic_energy_and_motion": "O 88%; turns CrO₄ groups"}, {"frequency_cm-1": 180, "symmetry": "Ag", "kinetic_energy_and_motion": "O 51%, Cr 49%; shifts CrO₄ groups"}, {"frequency_cm-1": 237, "symmetry": "B2g", "kinetic_energy_and_motion": "O 100%; turns CrO₄ groups"}, {"frequency_cm-1": 313, "symmetry": "B3g", "kinetic_energy_and_motion": "O 82%, Cr 18%; turns CrO₄ groups"}, {"frequency_cm-1": 370, "symmetry": "Ag", "kinetic_energy_and_motion": "O 98%; bends CrO₄ groups"}, {"frequency_cm-1": 380, "symmetry": "B2g", "kinetic_energy_and_motion": "O 100%; bends CrO₄ groups"}, {"frequency_cm-1": 401, "symmetry": "B1g", "kinetic_energy_and_motion": "O 83%, Cr 17%; bends CrO₄ groups"}, {"frequency_cm-1": 407, "symmetry": "Ag", "kinetic_energy_and_motion": "O 85%; bends CrO₄ groups"}, {"frequency_cm-1": 418, "symmetry": "B3g", "kinetic_energy_and_motion": "O 91%; bends CrO₄ groups"}, {"frequency_cm-1": 750, "symmetry": "B1g", "kinetic_energy_and_motion": "O 63%, Cr 37%; stretches Cr–O antisymmetrically"}, {"frequency_cm-1": 823, "symmetry": "Ag", "kinetic_energy_and_motion": "O 84%, Cr 16%; stretches Cr–O"}, {"frequency_cm-1": 952, "symmetry": "Ag", "kinetic_energy_and_motion": "O 83%, Cr 17%; stretches Cr–O"}, {"frequency_cm-1": 983, "symmetry": "B3g", "kinetic_energy_and_motion": "O 68%, Cr 32%; stretches Cr–O antisymmetrically"}], "optical_modes_by_where_symmetry_allows_them": {"Raman": "5Ag + 4B1g + 2B2g + 4B3g", "infrared": "5B1u + 6B2u + 4B3u", "neither Raman nor infrared": "3Au"}}, "ground_state": {"method": "r²SCAN+U", "program": "dft", "energy_above_hull_meV_per_atom": 0, "magnetic_order": "antiferromagnetic"}, "notes_on_the_results": {"notes": ["The lines' areas aren't calculated. The DFT code gives a magnet's only in a GGA, and in PBEsol without a U this one has no gap, or almost none.", "A separate calculation of its harmonic spectrum, by frozen waves, found no imaginary mode at its own wavevectors."]}, "run_times": {"this_property": ["r²SCAN+U finite-difference Γ-point phonons with their ground state (24 atoms, 60 k-points, spin-polarised): 54 min on 16 vCPUs (AMD EPYC).", "PBEsol single point (24 atoms, 36 k-points, spin-polarised): 22 s on 4 vCPUs (Intel Xeon 6975P-C).", "Together these used 14 vCPU-hours."]}}